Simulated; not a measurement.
{"property": "how strain changes a hop's barrier", "host": "WC-type TaN", "formula": "TaN", "defect": "vanadium on a site of Ta paired with a vacancy of Ta", "symbol": "V_Ta–v_Ta", "method": "Plane-wave PAW DFT, in a supercell of 96 sites with 5×5×4 k-points, Methfessel–Paxton smearing of 0.2 eV and the defect's own symmetry, at 0 K and without vibrations, dispersion or spin–orbit coupling. The starts are the lowest form and the highest saddle of the lowest path for long-range travel that a search with elastic bands had found in r²SCAN, without strain and with an older build. That path keeps the vacancy within 4.2 Å of the guest. PBEsol relaxed the atoms to 0.005 eV/Å without strain, and to 0.01 at each strain of the series. The saddle, to twice those forces, came from a minimum-mode search on 2×2×2 k-points that tested its curvature and order once but not its ends, and was mostly followed by relaxations across that mode and our own Newton steps along it. r²SCAN and RPBE each moved the atoms again, without strain. Each method has its own lattice and elastic constants, and its cutoff's middle is 510 eV in PBEsol, 570 eV in r²SCAN and 510 eV in RPBE. Each relaxed cell was searched for lower electronic states of that symmetry. A strained one starts from the unstrained structure and magnetic order, so another form may come lower under strain. Dipoles come from the stress less the perfect supercell's, averaged over the defect's own symmetry.", "known_error": "This kind missed its check against measurements. The main methods missed five measured migration volumes, all small and four of them in metals, by 93% of their mean size on average, and one in its sign. PBEsol came within 15% on average of ten activation volumes of diffusion in Cu, Ag, Au and Al, but those are mostly the vacancy's formation. Five interstitials' anisotropies at rest in bcc metals came within 4% on average, though four were measured only as one range. No compound or saddle's anisotropy was checked. The k-mesh suits the barrier and the migration volume, in which its error mostly cancels, but is coarse for each state's own relaxation volume and dipole. ", "definitions": "Strain and stress are positive in tension. The conventional cell's a lies along x and its b in the plane of x and y, and tensors are listed as xx, yy, zz, yz, xz and xy. The elastic dipole is minus the formation energy's slope in the strain, with the atoms' chemical potentials fixed. The relaxation volume is that energy's slope in the pressure, where 1 Å³ is 6.24 meV/GPa. It's the crystal's change of volume at a fixed number of sites. An atom's listed neighbours are only its nearest, and may leave out bonds that are over about a tenth longer. So these volumes and the series leave out the new site that a vacancy's atom may take elsewhere, which its formation volume and enthalpy would include. The barrier is the saddle's energy over the lowest form's, which needn't lie beside it, and leaves out the defect's formation. The migration dipole is the saddle's less the mean over the lowest form's orientations, and a positive migration volume means that pressure raises the barrier. Under biaxial strain the crystal is a film on the named plane with a free face, and under uniaxial stress a bar along the named direction with free sides, both by linear elasticity. Slopes are for the printed orientation under each equivalent plane or direction. The series takes at each sign the one that lowers the energy most, as if the defect could turn, and does so for the form and the saddle separately, so it gives the easiest copy of this hop, which needn't be enough for long-range travel. The barrier's slopes hold only while a strain splits the lowest form's orientations by less than kT.", "notes": ["In this host the slopes under biaxial strain or uniaxial stress may depend on the k-mesh. In three of eight repeats on a finer k-mesh in non-cubic metals, a single defect's slope under biaxial strain or uniaxial stress moved by 12 to 17%, while its volume held.", "Without strain, one such path runs only within one plane, or any equivalent one, and the search found none as low that spreads further.", "At a biaxial strain of -2% in PBEsol, the saddle may have changed its form, as its spin moved.", "At a biaxial strain of -1% in PBEsol, the saddle may have changed its form, as its spin moved."], "host_crystal": {"space_group": "P-6m2", "a_b_c_Å": {"PBEsol": [2.924, 2.924, 2.871], "r²SCAN": [2.936, 2.936, 2.885], "RPBE": [2.964, 2.964, 2.913]}, "volume_per_atom_Å3": {"PBEsol": 10.63, "r²SCAN": 10.77, "RPBE": 11.08}, "bulk_modulus_GPa": {"PBEsol": 359, "r²SCAN": 356, "RPBE": 319}, "elastic_constants_in_PBEsol_GPa": {"C11": 666, "C12": 216, "C13": 156, "C33": 852, "C44": 254, "C66": 225}}, "lowest_form": {"structure_in_PBEsol": {"point_group_within_0.04_Å": "m", "in_words": "One V has 6 N at 2.17 to 2.21 Å, and lies on a site of Ta, which in the perfect crystal has 6 neighbours at a mean 2.22 Å. A site of Ta, which in the perfect crystal has 6 neighbours at a mean 2.22 Å, is empty, with 6 N at 2.31 to 2.32 Å from its middle. The largest moments, in μB, are 0.49 on V.", "nearest_atoms_Å": ["V -1.47 -0.02 0.00", "N -0.10 -0.86 -1.45", "N -0.10 -0.86 1.45", "N -2.92 -0.83 -1.42", "N -2.92 -0.83 1.42", "N -1.45 1.68 -1.40", "N -1.45 1.68 1.40", "N 1.47 1.80 -1.47", "N 1.47 1.80 1.47", "N 3.03 -0.89 -1.47", "N 3.03 -0.89 1.47"]}, "change_in_the_cell's_moment_μB": {"PBEsol": 0.8, "r²SCAN": 1.6, "RPBE": 1.3}, "guest's_moment_μB": {"PBEsol": 0.5, "r²SCAN": 0.9, "RPBE": 0.7}, "Bader_charges_and_volumes_in_PBEsol": "V +1.29 e and 9.4 Å³; the perfect host's N -1.57 e and 9.6 Å³; the perfect host's Ta +1.57 e and 11.6 Å³", "elastic_dipole_eV": {"PBEsol": [-8.1, -11.4, -32.0, 0.0, 0.0, 0.6], "r²SCAN": [-7.0, -10.2, -31.7, 0.0, 0.0, 0.4], "RPBE": [-6.2, -8.8, -29.4, 0.0, 0.0, 0.4]}, "relaxation_volume_Å3": {"PBEsol": -7.3, "r²SCAN": -6.9, "RPBE": -7.0}}, "saddle": {"structure_in_PBEsol": {"point_group_within_0.04_Å": "mm2", "in_words": "One V has 6 N at 2.18 to 2.22 Å, and lies on a site of Ta, which in the perfect crystal has 6 neighbours at a mean 2.22 Å. One Ta lies between the sites, with 2 N at 1.95 Å. A site of Ta, which in the perfect crystal has 6 neighbours at a mean 2.22 Å, is empty, with 6 N at 2.23 to 2.34 Å from its middle. A second has the same distances. The largest moments, in μB, are 0.54 on V.", "nearest_atoms_Å": ["V -1.71 0.99 0.00", "Ta 0.69 -0.40 0.00", "N -0.33 0.19 -1.55", "N -0.33 0.19 1.55", "N -1.66 2.65 -1.42", "N -3.12 0.11 -1.42", "N -1.66 2.65 1.42", "N -3.12 0.11 1.42", "N 1.31 -2.36 -1.41", "N 1.31 -2.36 1.41", "N 2.70 0.05 -1.41", "N 2.70 0.05 1.41", "N -1.76 -2.45 -1.49", "N -1.76 -2.45 1.49", "N 1.24 2.75 -1.49", "N 1.24 2.75 1.49"]}, "change_in_the_cell's_moment_μB": {"PBEsol": 0.3, "r²SCAN": 0.2, "RPBE": 0.1}, "guest's_moment_μB": {"PBEsol": 0.5, "r²SCAN": 1.2, "RPBE": 0.8}, "Bader_charges_and_volumes_in_PBEsol": "V +1.19 e and 9.9 Å³; Ta +1.91 e and 13.0 Å³", "elastic_dipole_eV": {"PBEsol": [3.0, -6.3, -28.5, 0.0, 0.0, -8.1], "r²SCAN": [5.0, -3.7, -29.0, 0.0, 0.0, -7.5], "RPBE": [5.1, -3.5, -26.1, 0.0, 0.0, -7.4]}, "relaxation_volume_Å3": {"PBEsol": -4.2, "r²SCAN": -3.6, "RPBE": -3.6}}, "hop": {"largest_moves_between_its_ends": "Ta by (1.4, 2.4, 0.0) Å", "barrier_eV": {"PBEsol": 3.48, "r²SCAN": 3.4, "RPBE": 3.27}, "migration_dipole_eV": {"PBEsol": [12.8, 3.4, 3.5, 0.0, 0.0, -8.1], "r²SCAN": [13.5, 4.9, 2.7, 0.0, 0.0, -7.5], "RPBE": [12.6, 4.0, 3.3, 0.0, 0.0, -7.4]}, "migration_volume_Å3": {"PBEsol": 3.0, "r²SCAN": 3.3, "RPBE": 3.4}, "slopes_of_the_barrier": {"meV_per_%_of_biaxial_strain": {"(0 0 1)": {"PBEsol": -149, "r²SCAN": -175, "RPBE": -155}}, "meV_per_%_of_strain_under_uniaxial_stress": {"[1 0 0], [0 1 0]": {"PBEsol": -113, "r²SCAN": -118, "RPBE": -110}, "[1 1 0]": {"PBEsol": 68, "r²SCAN": 50, "RPBE": 56}}}, "classical_rates_with_an_assumed_prefactor_of_1e13_per_s": {"at_400_°C": {"log10_of_hops_per_s": {"PBEsol": -13.1, "r²SCAN": -12.4, "RPBE": -11.5}, "factor_at_1_GPa_of_pressure": {"PBEsol": 0.72, "r²SCAN": 0.7, "RPBE": 0.69}, "range_of_the_methods_in_decades": 1.6}}}, "agreement_of_the_methods": "Each of the defect's volumes and slopes has 3 methods. Of the 6 that aren't close to zero, they agree on every sign, and their range is a median 13% of the largest size.", "series_in_PBEsol": {"hydrostatic_pressure": {"volume_change_%": [-1.5, 0.0, 1.5], "pressure_GPa": [5.57, 0.0, -5.19], "lowest_form": {"mean_distance_from_V_to_its_6_nearest_N_Å": [2.174, 2.188, 2.202], "mean_distance_from_an_empty_site_of_Ta_to_its_neighbours_Å": [2.297, 2.315, 2.334]}, "saddle": {"mean_distance_from_V_to_its_6_nearest_N_Å": [2.182, 2.196, 2.211], "mean_distance_from_an_empty_site_of_Ta_to_its_neighbours_less_any_that_has_left_its_site_Å": [2.281, 2.297, 2.314]}, "barrier_eV": [3.582, 3.481, 3.379]}, "biaxial_strain_on_(0 0 1)": {"strain_%": [-2.0, -1.0, 0.0, 1.0, 2.0], "stress_GPa": [-17.87, -8.59, 0.0, 7.93, 15.24], "volume_change_per_unit_strain": 1.63, "lowest_form": {"mean_distance_from_V_to_its_6_nearest_N_Å": [2.165, 2.176, 2.188, 2.2, 2.212], "mean_distance_from_an_empty_site_of_Ta_to_its_neighbours_Å": [2.28, 2.297, 2.315, 2.334, 2.353]}, "saddle": {"mean_distance_from_V_to_its_6_nearest_N_Å": [2.186, 2.192, 2.196, 2.205, 2.215], "mean_distance_from_an_empty_site_of_Ta_to_its_neighbours_less_any_that_has_left_its_site_Å": [2.28, 2.291, 2.297, 2.309, 2.322]}, "barrier_eV": [3.699, 3.611, 3.481, 3.317, 3.127]}, "uniaxial_stress_along_[1 0 0]_unless_another_is_named": {"strain_%": [-1.0, 0.0, 1.0], "stress_GPa": [-6.01, 0.0, 5.63], "volume_change_per_unit_strain": 0.58, "lowest_form": {"direction": ["[0 1 0]", null, "[1 0 0]"], "mean_distance_from_V_to_its_6_nearest_N_Å": [2.183, 2.188, 2.191], "mean_distance_from_an_empty_site_of_Ta_to_its_neighbours_Å": [2.309, 2.315, 2.322]}, "saddle": {"direction": ["[1 1 0]", null, "[1 0 0]"], "mean_distance_from_V_to_its_6_nearest_N_Å": [2.191, 2.196, 2.198], "mean_distance_from_an_empty_site_of_Ta_to_its_neighbours_less_any_that_has_left_its_site_Å": [2.292, 2.297, 2.3]}, "barrier_eV": [3.427, 3.481, 3.39]}}, "run_times": ["PBEsol relaxation and search for lower states of the perfect supercell, in the DFT code (96 atoms): 102 s on 32 vCPUs (AMD EPYC).", "PBEsol relaxation and search for lower states, in the DFT code (95 atoms): 1,315 s on 32 vCPUs (Intel Xeon).", "PBEsol relaxations and searches for lower states under strain of the perfect supercell, in the DFT code, 5 runs (96 atoms): 244 to 981 s each on 32 vCPUs (AMD EPYC, Intel Xeon).", "PBEsol relaxations and searches for lower states under strain, in the DFT code, 3 runs (95 atoms): 4,708 to 8,622 s each on 32 vCPUs (AMD EPYC, Intel Xeon).", "PBEsol saddle search, in the DFT code (95 atoms): 2,214 s on 32 vCPUs (Intel Xeon).", "PBEsol saddle search and search for lower states, in the DFT code (95 atoms): 989 s on 32 vCPUs (Intel Xeon).", "PBEsol saddle searches and searches for lower states under strain, in the DFT code, 3 runs (95 atoms): 1,819 to 7,168 s each on 32 vCPUs (AMD EPYC, Intel Xeon).", "r²SCAN relaxation and search for lower states of the perfect supercell, in the DFT code (96 atoms): 177 s on 32 vCPUs (AMD EPYC).", "r²SCAN relaxation and search for lower states, in the DFT code (95 atoms): 7,802 s on 32 vCPUs (Intel Xeon).", "r²SCAN saddle search and search for lower states, in the DFT code (95 atoms): 1,032 s on 32 vCPUs (AMD EPYC).", "RPBE relaxation and search for lower states of the perfect supercell, in the DFT code (96 atoms): 99 s on 32 vCPUs (AMD EPYC).", "RPBE relaxation and search for lower states, in the DFT code (95 atoms): 10,953 s on 32 vCPUs (Intel Xeon).", "RPBE saddle search and search for lower states, in the DFT code (95 atoms): 1,601 s on 32 vCPUs (AMD EPYC)."]}